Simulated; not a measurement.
{"formula": "Ni3MnSe6", "space_group": "R3", "property": "electric field gradients and quadrupole couplings", "method": {"name": "r²SCAN", "program": "our DFT code", "known_error": "In our tests on 74 crystals, none a known magnet or with a U, 83 quadrupole couplings lay typically 10% from the measured ones, but small ones can be far off, and in four salts with nearly degenerate d orbitals Fe's Mössbauer splittings were mostly 1.6 to 3 times too large."}, "notes": ["The gradients are for atoms at rest. Vzz is the tensor's principal value of largest size. A coupling is the size of eQVzz/h, for the isotope's tabulated quadrupole moment Q (Stone, IAEA, INDC(NDS)-0833, 2021). A site's number counts its element's sites in the structure's order.", "The remaining notes are on the crystal's structure and ground state.", "A non-collinear magnetic order, of which none was calculated, may be lower.", "Without a U, r²SCAN can turn an insulating sulfide or selenide with moments into a metal, as r²SCAN did GaV₄S₈ in our tests, though most such metals had no gap in HSE06 either.", "r²SCAN can give a metal moments that are too large, or that the real one lacks, and can choose the wrong order."], "caution": "Some of these results are doubtful; see the notes after them.", "values": {"sites": {"Ni1": {"Vzz_1e21_V_per_m2": 0.53, "asymmetry": 0.3, "isotope": "61Ni", "quadrupole_coupling_size_MHz": 2.07, "highest_NQR_line_MHz": 1.05}, "Ni2": {"Vzz_1e21_V_per_m2": -0.74, "asymmetry": 0.9, "isotope": "61Ni", "quadrupole_coupling_size_MHz": 2.88, "highest_NQR_line_MHz": 1.62}, "Ni3": {"Vzz_1e21_V_per_m2": 1.35, "asymmetry": 0.77, "isotope": "61Ni", "quadrupole_coupling_size_MHz": 5.27, "highest_NQR_line_MHz": 2.88}, "Mn": {"Vzz_1e21_V_per_m2": 0.93, "asymmetry": 0.38, "Vzz_axis": "at 67° to its shortest bond (to Se)", "isotope": "55Mn", "quadrupole_coupling_size_MHz": 7.44, "highest_NQR_line_MHz": 2.17}, "Se1": {"Vzz_1e21_V_per_m2": -17.3, "asymmetry": 0.42}, "Se2": {"Vzz_1e21_V_per_m2": -17.7, "asymmetry": 0.27}}}, "structure": {"cell": {"a": 6.207, "c": 16.355}, "sites": [["Ni", "3a", 0, 0, 0], ["Ni", "3a", 0, 0, 0.1917], ["Ni", "3a", 0, 0, 0.5013], ["Mn", "3a", 0, 0, 0.6912], ["Se", "9b", 0.0041, 0.6883, 0.5946], ["Se", "9b", 0.0092, 0.3092, 0.0964]], "relaxed_in": "r²SCAN", "starting_structure": "a calculated one from the Alexandria database"}, "ground_state": {"method": "r²SCAN", "program": "our DFT code", "energy_above_hull_meV_per_atom": 81, "magnetic_order": "antiferromagnetic", "kind_of_order_is_decided_in_this_method": false}, "notes_on_the_results": {"notes": ["By Löwdin's projections, Mn's d orbitals hold 5.47 electrons, and dxy + dx²−y² − (dxz + dyz)/2 − dz² is +0.01, with z along the axis of Vzz. These counts move charge from anions to cations, so they compare only between sites with like neighbours, and to about 0.03 electron. A positive imbalance makes Vzz more positive, but uneven p orbitals, which aren't counted, often outweigh it.", "The gradient at Ni1, Ni2 and Ni3 is less sure than the known error says. In our repeats of gradients over 0.3 × 10²¹ V/m² that passed our other checks, our DFT code's and VASP's sizes differed by over a quarter at 17 of 48 sites of Ni and 12 of 44 of Ir, against 4% of all others.", "At Ni1, Ni2, Ni3, Se1 and Se2, a coarser mesh of k-points may change the gradient by up to a quarter, or by 0.04 × 10²¹ V/m² where it is small.", "The gradients are those of the magnetic state, whose order, uneven filling of the orbitals or slight distortion can give a site a gradient or an asymmetry that the structure's symmetry forbids. Where it makes a site's atoms differ, the largest is given. Vzz runs from −17.3 to −12.6 at Se1 and from −17.7 to −13.7 at Se2. An NQR line leaves out the hyperfine field of that order, which would split it.", "Where the asymmetry is near 1, Vzz's sign and axis say little.", "The remaining notes are on the crystal's structure and ground state.", "The magnetic order is undecided, since the lowest states are too close to rank with confidence.", "In its magnetic order, a distortion strains the crystal by up to 0.3% and shifts atoms by up to 0.03 Å, which is averaged out in the structure that is given."]}, "run_times": {"this_property": ["Our DFT code, r²SCAN single point with electric field gradients, 2 runs (20 atoms, spin-polarised): 6.7 min (256 k-points) and 53 min (550 k-points) on 16 vCPUs (AMD EPYC).", "Our DFT code, r²SCAN single point (20 atoms, 256 k-points, spin-polarised): 8.4 min on 16 vCPUs (AMD EPYC).", "Together these used 18 vCPU-hours."]}}